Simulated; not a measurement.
{"material": "amorphous Zn₆₇Ga₂₆In₇ oxide", "nominal_atomic_percent": {"Ga": 12.01, "In": 3.23, "O": 53.81, "Zn": 30.95}, "how_its_cells_were_made": "The learned potential PET-MAD-S 1.6 cooled 6 melts of about 102 atoms (starting temperature 3000 to 3400 K) at 66 to 75 K/ps, with its pressure corrected to DFT's, to 45% of their starting temperature, and then to 300 K in a few ps. VASP, in r²SCAN+rVV10 without spin, then relaxed each glass's atoms and volume at 0 K. Springs kept the hot anions from pairing. So fast a quench leaves more disorder than a real glass has, and the composition may really crystallise or unmix.", "cell": "Number 6 of 6. One cell's values scatter about the glass's.", "atoms_in_the_cell": {"Ga": 13, "In": 3, "O": 56, "Zn": 32}, "structure": {"method": "A learned potential's quench, last relaxed in r²SCAN+rVV10 by our DFT code.", "cubic_cell_side_angstrom": 10.898, "positions_angstrom": {"Ga": [[8.66, 3.25, 8.17], [5.39, 7.15, 0.22], [1.77, 4.24, 4.21], [1.92, 6.17, 6.96], [8.0, 9.44, 9.69], [0.46, 8.02, 10.53], [7.38, 8.09, 6.01], [6.02, 3.15, 1.59], [2.33, 0.42, 8.74], [8.69, 3.56, 0.47], [9.09, 10.22, 4.57], [5.25, 10.18, 7.49], [6.31, 0.89, 4.99]], "In": [[8.05, 6.14, 9.25], [2.99, 4.74, 0.79], [5.42, 6.45, 3.3]], "O": [[8.04, 6.81, 7.23], [8.38, 10.0, 2.85], [2.42, 1.92, 7.57], [4.16, 2.91, 1.63], [7.1, 4.26, 7.94], [5.75, 8.7, 6.5], [9.02, 5.11, 1.39], [8.34, 4.91, 4.9], [5.69, 0.75, 0.49], [3.27, 3.05, 4.52], [6.04, 4.54, 2.81], [2.35, 5.71, 5.17], [3.49, 6.9, 7.53], [6.38, 7.62, 1.75], [9.1, 8.63, 5.52], [9.21, 4.34, 9.61], [1.55, 4.39, 2.34], [0.13, 9.68, 0.57], [0.56, 10.78, 6.37], [4.03, 3.61, 9.84], [4.04, 6.39, 1.4], [4.09, 7.91, 4.01], [8.36, 1.58, 8.74], [6.89, 3.19, 10.8], [1.57, 1.42, 1.96], [0.48, 0.69, 8.98], [7.81, 7.84, 10.44], [1.28, 8.58, 3.48], [4.66, 8.49, 10.16], [5.82, 10.69, 3.57], [3.33, 9.61, 1.73], [2.92, 0.33, 4.36], [1.26, 4.8, 7.91], [0.54, 2.93, 4.71], [6.66, 10.37, 8.67], [3.49, 10.09, 7.95], [7.6, 2.37, 2.24], [1.25, 6.88, 0.86], [10.63, 10.75, 3.73], [1.46, 8.8, 9.21], [6.16, 5.83, 10.15], [9.64, 7.47, 2.43], [7.11, 7.46, 4.28], [5.34, 5.63, 5.38], [0.67, 7.49, 6.57], [9.95, 3.1, 6.94], [1.44, 4.0, 10.49], [8.35, 10.78, 0.01], [10.24, 6.91, 9.43], [9.93, 2.23, 0.65], [10.75, 5.63, 4.14], [9.25, 9.47, 8.28], [8.0, 0.35, 5.62], [5.15, 0.77, 6.41], [3.0, 0.47, 10.44], [6.4, 2.68, 4.88]], "Zn": [[6.98, 1.16, 10.01], [4.34, 7.31, 5.87], [2.44, 3.53, 8.71], [6.99, 5.18, 6.26], [4.04, 9.82, 3.59], [5.77, 4.14, 9.34], [8.22, 6.96, 1.27], [7.67, 3.62, 3.72], [4.15, 1.92, 10.81], [4.94, 3.89, 4.69], [3.28, 8.3, 8.81], [8.33, 0.15, 7.48], [8.98, 6.66, 4.09], [1.81, 10.61, 1.0], [0.17, 5.14, 9.49], [7.57, 0.49, 1.76], [2.59, 7.82, 2.11], [0.39, 1.56, 3.48], [3.35, 1.45, 5.92], [9.87, 7.66, 7.38], [4.55, 10.09, 0.27], [0.75, 2.93, 1.04], [0.95, 7.15, 4.64], [10.08, 4.19, 5.37], [10.85, 5.83, 2.07], [6.76, 9.02, 3.09], [10.14, 0.58, 10.47], [10.42, 9.22, 2.37], [0.33, 9.76, 7.96], [1.34, 10.07, 4.77], [0.38, 1.72, 7.01], [3.21, 1.79, 2.99]]}}, "density": {"method": "The volume that VASP's r²SCAN+rVV10 gave after the learned potential's quench.", "known_error": "It was 4% from the measured density (root mean square) in 45 oxide glasses and dense films.", "g_per_cm3": 5.44}, "thermal_conductivity": {"method": "Calculated by the harmonic theory of Allen and Feldman, in r²SCAN+rVV10 without spin, by our plane-wave PAW DFT code. That relaxed the cell's atoms again at its volume, to 0.003 eV/Å, and found its force constants by perturbation theory, at 500 eV and Γ. They were interpolated to 4×4×4 wavevectors, with the long-ranged forces of the Born charges. A mode's diffusivity sums its couplings to the others by the heat flux, and we gave that sum's delta function a Gaussian's standard deviation of 0.92 meV, which is four spacings of the lower half of the modes. The modes have Bose–Einstein statistics, and the structure is frozen at every temperature. Anharmonicity, the long free paths of sound waves, any electrons' heat and a film's interfaces are left out.", "known_error": "It usually reads low, and it failed its check on films. For about 55 bulk oxide glasses at room temperature, it gave a median 0.8 of the measured value, and 0.65 to 1.1 for eight in ten. About a quarter of those were measured as diffusivities, which we multiplied by our own heat capacities. For 19 oxide and nitride films the median was 0.8 too, but that range was 0.5 to 1.6, and it predicted the changes between one laboratory's films no better than assuming none. In–Zn and In–Ga–Zn oxides read 0.45 to 0.75, and no oxide of Hf or Zr could be checked. Other temperatures are nearly unchecked, and the cold values can be much lower still, as Si₃N₄'s was at 100 K.", "at_300_k_w_per_m_k": 0.778, "along_x_y_and_z_at_300_k_w_per_m_k": [0.799, 0.781, 0.755], "by_temperature_w_per_m_k": {"100 K": 0.482, "150 K": 0.609, "200 K": 0.689, "250 K": 0.742, "300 K": 0.778, "400 K": 0.822, "500 K": 0.846, "600 K": 0.859}}, "dielectric_response": {"method": "Perturbation theory in r²SCAN+rVV10 by our DFT code, on a shifted 2×2×2 mesh, with the ions' part from the harmonic modes at Γ. One soft mode can dominate that part in a cell.", "known_error": "These weren't themselves checked against measurements. In 356 oxide cells both constants were a median 2% above those of a method in VASP, whose static constant erred by about 25% against measured oxides. That one was 1.6 to 1.8 times too high for five of nine films with much La or Zr, and only 0.4 to 0.6 of the four highest measured constants, those of Nb₂O₅, SrTa₂O₆, LaLuO₃ and a bismuth borate.", "electronic_dielectric_constant": 4.01, "static_dielectric_constant": 16.1, "mean_born_charges_e": {"Ga": 2.82, "In": 3.16, "O": -2.01, "Zn": 2.08}}, "run_times": ["r²SCAN+rVV10 relaxation, perturbation theory with a field and Allen–Feldman sums in our DFT code (104 atoms): 676 s on 16 vCPUs (AMD EPYC)."]}